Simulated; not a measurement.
{"formula": "HfZrFeCo", "space_group": "F-43m", "property": "magnetic ground state among collinear orders", "method": {"name": "r²SCAN", "program": "our DFT code", "known_error": "On metals of V to Ni other than oxides and halides in our tests, it told rightly whether a magnet has a net moment or is an antiferromagnet in 82 of 96, made strong magnets' net moments 14% too large on average, and gave moments to 13 of 22 that have no magnetic order. Its competing phases and elements may have used any of our builds. Put on one zero, their energies agreed within 0.13 meV per atom in nine of ten, but about one magnetic run in fifty ended in another state."}, "notes": ["The moments are spins alone, and a site's is that within a sphere whose radius is about 0.4 of its atom's shortest bond.", "The values with spin–orbit coupling rest on a further run, with no atom moved and the spins started along c. All the others leave it out.", "The polarisation is averaged over about 0.1 eV.", "Moments that are too large can reverse the polarisation's sign, as they do in iron.", "r²SCAN puts the magnetic metals Cr, Fe and Co too low in energy beside many of their compounds, so one that has been made can seem unstable, most of all where that element is among its competing phases.", "In our tests r²SCAN made most magnetic metals' net moments too large, a few by over half. A weak moment can be several times too large, and even a large one may not be real."], "caution": "Some of these results are doubtful; see the notes after them.", "structure": {"cell": {"a": 6.352}, "sites": [["Hf", "4a", 0, 0, 0], ["Zr", "4b", 0.5, 0.5, 0.5], ["Fe", "4c", 0.25, 0.25, 0.25], ["Co", "4d", 0.75, 0.75, 0.75]], "relaxed_in": "r²SCAN", "starting_structure": "a calculated one from the Alexandria database"}, "values": {"magnetic_order": "ferromagnetic", "kind_of_order_is_decided_in_this_method": true, "net_moment_μB_per_formula_unit": 1.24, "magnetisation_T": 0.23, "site_moments_μB": {"Hf": -0.31, "Zr": -0.34, "Fe": 1.35, "Co": 1.32}, "spin_polarisation_at_fermi_level_percent": 41, "with_spin_orbit": {"sizes_of_spin_moments_μB": {"Hf": 0.31, "Zr": 0.34, "Fe": 1.35, "Co": 1.32}, "net_spin_moment_μB_per_formula_unit": 1.25}, "without_it_on_the_same_k_points": {"sizes_of_spin_moments_μB": {"Hf": 0.31, "Zr": 0.34, "Fe": 1.35, "Co": 1.32}, "net_spin_moment_μB_per_formula_unit": 1.24}, "list_of_orders": [{"order": "parallel spins", "energy_meV_per_magnetic_atom": 0}, {"order": "spins opposed in 1/6 of the Co–Fe pairs at 3.18 Å", "energy_meV_per_magnetic_atom": 45}, {"order": "spins opposed in 1/4 of the Co–Fe pairs at 3.18 Å", "energy_meV_per_magnetic_atom": 47}, {"order": "spins opposed in 1/3 of the Co–Fe pairs at 3.18 Å", "energy_meV_per_magnetic_atom": 53}]}, "ground_state": {"method": "r²SCAN", "program": "our DFT code", "energy_above_hull_meV_per_atom": 53}, "repeats": [{"of": "relaxation and ground state", "report": ["VASP relaxed HfZrFeCo again in r²SCAN, from our DFT code's structure but with its own starting spins, with VASP's own PAW files and energies of the elements. Our DFT code's values are in brackets.", "It has space group F-43m, with a = 6.348 Å (6.352 Å).", "Formation energy: −0.234 eV per atom (−0.228).", "Volume: 15.99 Å³ per atom (16.02).", "Gap: 0.00 eV (0.00).", "Net moment: 1.25 μB per formula unit (1.24).", "Largest site moment: 1.35 μB (1.35).", "Magnetism: ferromagnetic, with a net moment of 1.25 μB per formula unit (μ₀M = 0.228 T). The moments within atomic spheres, whose radii are about 0.4 of each atom's shortest bond and so grow with it, are Hf −0.31, Zr −0.34, Fe 1.35, Co 1.33 μB. The opposed moments on Hf and Zr are too small to count in the order's name, and over 0.5 μB they would make it ferrimagnetic.", "This is the lowest state found from 16 collinear starts. On the structure relaxed from parallel spins, rougher runs with fewer k-points give the states these energies in meV per Fe or Co atom, by the share of pairs that are opposed: parallel, 0; 1/6 of Co–Fe at 3.17 Å and 1/3 of Fe–Fe at 4.49 Å, +41; 1/3 of Co–Fe at 3.17 Å and 2/3 of Fe–Fe at 4.49 Å, +48; Co opposed to Fe (all of Co–Fe at 3.17 Å and none of Fe–Fe at 4.49 Å) (0.6 μB on Co), +222. With each relaxed and with the full k-points, the best other state of short period (1/3 of Co–Fe at 3.17 Å and 2/3 of Fe–Fe at 4.49 Å) lies 45 meV per Fe or Co atom higher. An order that turns over less often, as with two layers up and two down, or unevenly, as with one spin in four, lies closer to parallel spins, at +42 meV per Fe or Co atom with the full k-points, but isn't counted as the best other state. The list leaves out further states, from +121 up."], "run_times": {"this_calculation": ["VASP, r²SCAN single point, 15 runs (light settings): from 75 s (4 atoms, 4×4×4 k-mesh, spin-polarised) to 97 min (8 atoms, 256 k-points, spin-polarised) on 4 vCPUs, summing to 4.4 h.", "VASP, r²SCAN single point, 6 runs (spin-polarised): from 9.6 min (16 atoms, 128 k-points, light settings) to 1.8 h (16 atoms, 200 k-points) on 16 vCPUs, summing to 4.0 h.", "The learned potential PET-OMat, finite-difference Hessian to precondition DFT's relaxation, 8 runs: from 8 s (4 atoms) to 16 s (16 atoms) on 4 vCPUs, summing to 84 s.", "VASP, r²SCAN relaxation (4 atoms, 7×7×7 k-mesh, spin-polarised, 2 steps): 5.2 min on 4 vCPUs (AMD EPYC).", "VASP, r²SCAN relaxation, 7 runs (spin-polarised): from 5.7 min (4 atoms, 12×12×12 k-mesh, 2 steps) to 5.3 h (16 atoms, 200 k-points, 13 steps) on 16 vCPUs, summing to 15 h.", "VASP, r²SCAN single point with band energies (4 atoms, 12×12×12 k-mesh, bands at 72 k-points, spin-polarised): 3.4 min on 16 vCPUs (AMD EPYC).", "Together these used 324 vCPU-hours."]}}], "notes_on_the_results": {"notes": ["By their coarse meshes of k-points, the list's energies can be several meV off.", "The opposed moments on Hf and Zr are too small to count in the order's name, and over 0.5 μB they would make it ferrimagnetic.", "This is the lowest state found from 16 collinear starts. The list's distances and energies, per Fe or Co atom, are from rougher runs with fewer k-points, on the structure relaxed from parallel spins. With the two compared states relaxed and with the full k-points, the best other state (spins opposed in 1/3 of the pairs at 3.18 Å) lies 47 meV per Fe or Co atom higher. The list leaves out further states, from +126 up."]}}